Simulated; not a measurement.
{"formula": "SnBr2", "space_group": "Pnma", "property": "barrier to an ion's migration", "of": {"ion": "Br", "charge": -1, "mechanism": "vacancy", "path": "the easiest that leads in all three directions"}, "method": {"name": "r²SCAN+rVV10 in a supercell, on paths from nudged elastic bands in the learned potential PET-MAD", "program": "The DFT code, with UPET 0.3.1 and ASE 3.30 for the paths", "known_error": "For halide vacancies in seven simple salts in our tests, plain r²SCAN missed measured barriers by about 0.15 eV on average, and made the fluorides' too low."}, "notes": ["The barrier is the least energy, above the lowest form of one isolated vacancy, at which the hops that were found join into one network in three directions. The energy to make the vacancy, its binding to other defects, and zero-point motion are left out.", "The supercell has 48 atoms and repeats every 12.0 Å, with the crystal's lattice held. The vacancy is made by removing Br⁻, against a uniform background charge, so no polaron goes with it.", "The potential's own figures, the neighbours at the saddle and the size corrections come from structures that the learned potential PET-MAD relaxed and DFT didn't. The potential was trained on r²SCAN, and has no notion of charge.", "Each energy has its own size correction, for the strain between the defect and its periodic copies, which the potential finds in a cell of 288 atoms.", "An element's sites are numbered in the order in which the structure lists them.", "The search follows a limited number of forms and hops, and can miss a lower path.", "Fixed settings of the search for hops, unless a run says otherwise: BFGS relaxes the defect's forms to 0.015 eV/Å or for 150 steps, whichever comes first. Each hop is first relaxed halfway along, in up to 5 of the roomiest ways past the atoms in between. Only hops that may bear on a barrier, and a few more, get a band, by one of those ways. Another way gets one only if its middle lies below that band's top, so a lower way can be missed. A band starts with 5 to 9 images between its ends, and has springs of 1 eV/Å² and the improved tangent. FIRE moves it to 0.3 eV/Å or for 25 steps, and then, with its top image climbing and looser limits for the others, to 0.04 eV/Å or for 80 steps. A band that passes a resting place is split there. A top image that hasn't settled is then moved on its own, by BFGS. A hop is given up if its ends relax to other places, if over 0.12 eV/Å is left on its top image, or if an atom jumps over 2.2 Å between images. In a larger cell BFGS relaxes each form and saddle to 0.01 eV/Å or for 110 steps, with a saddle kept from moving along its unstable mode, or along its band if none is found. It counts as lost there if its fastest atom's distance to one of its 4 nearest neighbours changes by over 0.3 Å. Any band still running 120 minutes into the search is stopped, and so is any relaxation at 180 minutes.", "Fixed settings of the denser bands in PET-MAD: up to 12 hops that still have no saddle, and may decide the easiest path or the barrier that was asked for, get such bands from two starts, and keep the lower. Those have 7 to 35 images between their ends, whatever number the run has set, and springs of 5 eV/Å². FIRE moves them whole for up to 250 steps, and only then do their top images climb, by BFGS. They are given up 220 minutes into the search, and in this potential the search's other two limits on time are 180 minutes longer than usual.", "Fixed settings of DFT's correction of a hop: it takes up to 10 quasi-Newton steps, which start from the potential's force constants and move no atom over 0.2 Å. They end once the next is predicted to change the energy by under 0.02 eV, or 0.06 after the last that is allowed, and that change is added. A saddle whose first forces reach 0.15 eV/Å (rms) is also tested by a step off it, if any step is left.", "The values leave out spin–orbit coupling.", "The remaining notes are on the crystal's structure and ground state.", "The gap of a halide in r²SCAN+rVV10 is typically 25 to 35% too narrow, by our tests."], "caution": "Some of these results are doubtful; see the notes after them.", "structure": {"cell": {"a": 8.574, "b": 4.181, "c": 10.433}, "sites": [["Sn", "4c", 0.1246, 0.25, 0.1684], ["Br", "4c", 0.0118, 0.25, 0.6799], ["Br", "4c", 0.3334, 0.25, 0.4483]], "relaxed_in": "r²SCAN+rVV10", "starting_structure": "a calculated one from the Materials Project"}, "values": {"barrier_in_all_three_directions_eV": 0.41, "hops_calculated_in_DFT": [{"between": "Br2 and Br2", "length_Å": 3.7, "saddle_above_the_lowest_form_eV": 0.32}, {"between": "Br2 and Br1", "length_Å": 3.74, "saddle_above_the_lowest_form_eV": 0.35}, {"between": "Br2 and Br1", "length_Å": 3.67, "direction": "in the ac plane", "saddle_above_the_lowest_form_eV": 0.41}], "energy_above_the_lowest_form_eV": {"Br2": 0.0, "Br1": 0.11}, "neighbours_of_the_moving_ion": {"at_the_limiting_saddle": "2 Sn at 2.97 Å, 2 more Sn at 3.83 Å and 9 Br at 3.93 to 4.43 Å", "nearest_other_atom_there": "Sn at 4.87 Å", "nearest_Sn_there_had_they_not_moved": "3.09 Å", "nearest_Sn_when_it_is_on_its_lattice_site": "2 at 2.87 Å"}, "size_correction_in_the_barrier_eV": 0.04, "by_the_learned_potential_alone": {"barrier_in_all_three_directions_eV": 0.38, "energies_along_the_limiting_hop_without_size_correction_eV": [0.0, 0.16, 0.35, 0.33, 0.32, 0.28, 0.23, 0.2, 0.08], "limiting_hop_bows_by_Å": 0.2}}, "ground_state": {"method": "r²SCAN+rVV10", "program": "dft", "energy_above_hull_meV_per_atom": 0, "magnetic_order": "none"}, "notes_on_the_results": {"notes": ["As the potential relaxes it, without DFT, the vacancy is lowest at Br2. It is 0.09 eV higher at Br1.", "For the lowest vacancy, the limiting saddle, the other form and the other saddles, DFT's energy is that of a structure which the potential relaxed and DFT didn't, since DFT's forces on it were already small.", "On the potential's vacancy and saddle, r²SCAN+rVV10 found forces of 0.04 eV/Å (rms), for which the change from relaxing, under 0.02 eV, was only estimated.", "Of 9 candidate hops, the potential has a finished band for each. With no correction for the cell's size, it has the limiting hop's top at 0.35 eV. The lowest hops that this calculation left to the potential are one from Br2 to Br1, of 3.86 Å, with its top at 0.60 eV; one from Br1 to Br1, of 4.18 Å along b, at 0.81 eV; one from Br1 to Br1, of 4.30 Å, at 0.99 eV.", "The easiest path, which crosses the crystal along b, takes 0.32 eV, by a calculation that rests partly on structures which only the potential relaxed.", "To the potential this lattice is squeezed, with a mean pressure of 0.7 GPa, which can shift its own values.", "In the supercell the potential has 0.34 eV for the saddle that limits its own easiest path, and on the same structures, with no atom moved, a second potential, PET-OMat, has 0.33 eV."]}, "run_times": {"this_property": ["The learned potential PET-MAD, relaxations and nudged elastic bands for a vacancy's hops, then single points of the smaller cell in PET-OMat (47 atoms, at least 9 paths, minima and saddles relaxed again with 287 atoms): 2.7 min on 16 vCPUs (AMD EPYC).", "The learned potential PET-MAD, finite-difference Hessian to precondition DFT's steps, 5 runs (47 atoms): 21 to 33 s each on 4 vCPUs (AMD EPYC), summing to 2.4 min.", "r²SCAN+rVV10 single point, 5 runs (47 atoms, 1 k-point, charged cell): 16 to 24 s each on 4 vCPUs (AMD EPYC), summing to 98 s.", "Together these used 59 vCPU-minutes."]}}